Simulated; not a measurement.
{"formula": "AlPSe2S2", "space_group": "P222", "property": "spin–orbit splittings at the band edges", "method": {"name": "r²SCAN with spin–orbit coupling", "program": "dft", "known_error": "In our tests on 11 semiconductors with no atom heavier than tellurium, r²SCAN's split-off energies were typically 5% under the measured ones (in Carrier and Wei, arXiv:cond-mat/0403409), while its gaps are usually too narrow, and its spin splittings have had only one test against measurement (Sakano et al., arXiv:1205.3005)."}, "notes": ["The bands, and so the gap, were made self-consistent with spin–orbit coupling, with no atom moved.", "Coordinates of k are in the reciprocal axes of the conventional cell.", "The remaining notes are on the crystal's structure and ground state.", "The gap in r²SCAN+rVV10 is typically 20 to 30% too narrow, by our tests."], "caution": "The crystal's structure or ground state is in some doubt; see the notes after the results.", "structure": {"cell": {"a": 5.672, "b": 5.939, "c": 9.637}, "sites": [["Al", "1a", 0, 0, 0], ["Al", "1f", 0.5, 0, 0.5], ["P", "1b", 0.5, 0, 0], ["P", "1h", 0.5, 0.5, 0.5], ["Se", "4u", 0.275, 0.2716, 0.3749], ["S", "4u", 0.2748, 0.1989, 0.8847]], "relaxed_in": "r²SCAN+rVV10", "starting_structure": "a calculated one, made by putting other elements into a structure from the Materials Project or the Crystallography Open Database and relaxing it with the learned potential PET-OMat"}, "values": {"r²SCAN_gap_without_the_coupling_eV": 1.84, "r²SCAN_gap_with_the_coupling_eV": 1.85, "valence_top_at": "zone-boundary point k = (0.5, 0, 0)", "conduction_bottom_at": "zone-boundary point k = (0.5, 0.5, 0)", "valence_spin_splitting_meV": 0, "valence_spin_splitting_coefficient_α_eV_Å": "under 0.05", "conduction_spin_splitting_meV": 0, "conduction_spin_splitting_coefficient_α_eV_Å": "under 0.05"}, "ground_state": {"method": "r²SCAN+rVV10", "program": "dft", "energy_above_hull_meV_per_atom": 35, "magnetic_order": "none"}, "notes_on_the_results": {"notes": ["Without the coupling, neither edge is a threefold level that lies clear of the other bands, so no split-off energy is given.", "Spins at the valence edge: the band's two branches lie within 1 meV of each other. Near the zone-boundary point k = (0.5, 0, 0) they have no splitting that is linear in k, or one with a coefficient under 0.05 eV Å. The fit gives about 0.010, which is too small to be resolved here.", "Spins at the conduction edge: the band's two branches lie within 1 meV of each other. Near the zone-boundary point k = (0.5, 0.5, 0) they have no splitting that is linear in k, or one with a coefficient under 0.05 eV Å. The fit gives about 0.041, which is too small to be resolved here.", "The remaining notes are on the crystal's structure and ground state.", "The crystal's relaxation moved far from the starting structure."]}, "run_times": {"this_property": ["r²SCAN single point, 2 runs (12 atoms): 11 s (120 k-points) and 12 s (36 k-points) on 4 vCPUs (AMD EPYC).", "r²SCAN single point with band energies, 2 runs (12 atoms, 36 k-points): 17 s (bands at 26 k-points) and 22 s (bands at 67 k-points) on 4 vCPUs.", "r²SCAN+SOC single point with band energies (12 atoms, 36 k-points, with a search for the band edges over many further k-points): 52 s on 16 vCPUs (AMD EPYC).", "Together these used 18 vCPU-minutes."]}}